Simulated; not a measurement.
{"material": "amorphous Sb₂₂Ge₂₀Se₅₈", "family": "selector and phase-change alloys", "design": {"base": "Se", "second": "Ge", "second_percent": 20, "third": "Sb", "third_percent": 22, "fourth": null, "fourth_percent": 0}, "nominal_atomic_percent": {"Ge": 20.0, "Sb": 22.0, "Se": 58.0}, "method": "One cell of this glass, which learned potentials quenched from the melt and DFT then relaxed. One cell's values scatter about the glass's. The melts were cooled under a load, which was chosen to bring six trial glasses near their measured densities. So fast a quench leaves more disorder than a real glass has, and the composition may really crystallise or unmix. VASP then calculated the cells in r²SCAN+rVV10 at one k-point, without spin. A learned potential proposes how the ions follow a strain or a field, and directions in which it slides are pinned. That can leave one cell's modulus a fifth too high. The moduli are Voigt's averages, an upper bound. Neighbours are counted within 0.4 Å of the sum of their covalent radii but not across four-membered rings, and their means are over the atoms. The mean bond length averages each kind of bond's median. The formation energy is from the elements' crystals and molecules, with no correction. The electrons' responses are plain r²SCAN's. The spectrum is of independent electrons on a finer mesh, with the empty bands raised by HSE06's shift. Tauc's line is fitted where α is 100,000 to 400,000 per cm. The index is at 1550 nm, from that spectrum alone. The index leaves out the defects' absorption, below the Tauc gap or under 0.25 eV in r²SCAN. A nearly gapless cell's index can be a fifth from the others'.", "check_against_measurements": {"summary": "Against measurements on chalcogenide films and glasses, this method's mean error, and its root-mean-square error in a change, were: density 3% low and 4% (32 cases, and 1 with no value); Young's modulus 14% low and 20% (32 cases); index 7% high and 11% (18 cases); dielectric constant κ 4% high and 24% (8 cases, and 2 with no value); Tauc gap 22% low and 29% (27 cases). Over amorphous materials of all sorts, they were 1% high and 2% for 50 bond lengths, and 1% high and 13% for 53 coordination numbers. Between like materials the Tauc gap did no better than predicting no change. There were too few cases to judge dielectric constant κ. No formation energy or thermal conductivity was compared.", "properties": {"density": {"bar": "met", "least_change_taken_as_resolved": "10%"}, "Young's modulus": {"bar": "missed, with an error in a change of 20%, against a bar of 13% and 44% for predicting no change", "least_change_taken_as_resolved": "22%"}, "refractive index": {"bar": "missed, with an error in a change of 11%, against a bar of 3.5% and 22% for predicting no change", "least_change_taken_as_resolved": "13%"}, "mean bond length": {"bar": "missed, with an error in a change of 2.7% among films, against a bar of 2% and 22% for predicting no change", "least_change_taken_as_resolved": "4%"}, "mean coordination number": {"bar": "missed, with an error in a change of 13% (15% among films), against a bar of 10% and 69% for predicting no change", "least_change_taken_as_resolved": "17%"}}, "failed": {"Tauc gap, between like materials": "an error in a change of 29%, against a bar of 9% and 24% for predicting no change"}}, "atoms_in_the_cell": {"Ge": 20, "Sb": 22, "Se": 58}, "density_g_per_cm3": 4.835, "youngs_modulus_gpa": 16.367, "mean_coordination": 2.66, "mean_bond_length_angstrom": 2.533, "formation_energy_ev_per_atom": -0.177, "bulk_modulus_gpa": 15.399, "shear_modulus_gpa": 6.186, "failures": [], "structure_from_the_learned_potential": {"cubic_cell_side_angstrom": 14.45, "positions_angstrom": {"Ge": [[4.516, 5.097, 14.245], [3.832, 12.851, 8.223], [0.318, 12.021, 10.495], [8.185, 11.048, 2.656], [3.521, 12.631, 11.501], [9.967, 13.738, 12.396], [0.223, 8.101, 12.036], [14.195, 4.366, 4.304], [1.197, 2.681, 1.836], [7.135, 1.978, 6.101], [5.873, 14.153, 3.308], [2.762, 6.36, 4.377], [11.154, 11.823, 9.733], [9.518, 14.244, 3.463], [7.838, 11.474, 10.795], [6.668, 6.47, 11.814], [8.344, 13.123, 14.32], [13.365, 11.259, 7.165], [4.643, 1.961, 0.517], [12.399, 1.608, 2.291]], "Sb": [[2.32, 1.662, 10.494], [9.824, 4.608, 10.272], [0.009, 11.564, 2.813], [2.728, 5.904, 11.247], [4.463, 11.929, 13.926], [7.699, 10.16, 7.306], [8.771, 2.364, 14.085], [10.948, 8.823, 2.985], [11.925, 7.98, 6.798], [12.749, 11.073, 13.928], [10.675, 13.819, 7.16], [0.461, 8.054, 6.69], [6.048, 7.928, 5.064], [12.525, 4.456, 0.411], [5.312, 4.857, 7.669], [12.542, 5.853, 10.21], [8.627, 6.097, 0.982], [7.089, 2.088, 11.79], [3.582, 2.057, 6.738], [13.876, 2.142, 10.349], [11.656, 3.138, 7.024], [2.346, 8.858, 1.347]], "Se": [[2.048, 0.322, 8.222], [8.597, 13.691, 10.352], [10.627, 1.429, 8.724], [10.702, 1.538, 12.529], [5.755, 2.078, 8.275], [5.64, 10.407, 5.759], [10.544, 1.079, 5.095], [6.197, 10.512, 9.402], [9.589, 4.735, 13.435], [7.671, 1.115, 2.702], [2.56, 11.087, 2.724], [6.009, 3.746, 1.26], [3.85, 7.083, 6.421], [13.147, 10.205, 9.311], [6.905, 7.435, 14.001], [5.666, 3.926, 5.266], [4.066, 7.143, 2.515], [14.096, 1.717, 3.931], [0.223, 5.025, 1.896], [0.567, 10.447, 12.621], [8.556, 6.882, 10.459], [13.282, 13.608, 7.174], [5.663, 14.318, 5.651], [7.648, 7.581, 7.113], [9.779, 10.131, 10.858], [11.22, 14.017, 1.813], [12.192, 12.975, 11.718], [1.218, 7.608, 9.948], [13.914, 4.31, 11.821], [4.067, 9.39, 13.907], [14.225, 12.911, 0.551], [6.977, 11.341, 13.087], [2.825, 4.163, 8.165], [8.142, 8.735, 3.096], [9.684, 11.24, 0.828], [2.601, 11.135, 9.814], [5.576, 0.565, 13.302], [13.959, 3.607, 8.2], [11.07, 3.572, 2.433], [13.615, 1.968, 0.225], [1.558, 6.777, 13.497], [3.867, 0.547, 2.282], [6.0, 11.937, 2.307], [0.948, 10.594, 6.245], [5.003, 13.86, 10.16], [0.66, 7.451, 4.189], [5.602, 4.293, 11.924], [10.007, 5.003, 7.672], [12.357, 7.681, 12.121], [13.556, 9.413, 1.634], [4.77, 7.526, 10.794], [2.268, 4.026, 4.358], [10.912, 7.363, 0.821], [1.71, 14.105, 12.113], [8.991, 12.217, 4.553], [11.439, 6.801, 4.511], [2.834, 3.124, 13.968], [11.516, 10.421, 5.961]]}}, "structure_relaxed_by_dft": {"cubic_cell_side_angstrom": 14.41, "positions_angstrom": {"Ge": [[4.454, 5.117, 0.018], [3.874, 12.912, 7.989], [0.337, 12.109, 10.293], [8.167, 10.79, 2.542], [3.527, 12.482, 11.257], [9.882, 13.565, 12.541], [0.155, 8.14, 12.053], [14.131, 4.262, 4.451], [1.275, 2.604, 1.904], [7.441, 2.424, 6.886], [5.664, 13.546, 3.441], [2.711, 6.323, 4.425], [11.105, 11.871, 9.644], [9.315, 14.156, 3.407], [7.73, 11.477, 10.616], [6.681, 6.339, 11.87], [7.865, 12.784, 14.341], [13.328, 11.307, 7.0], [4.572, 1.857, 0.626], [12.349, 1.656, 2.39]], "Sb": [[2.401, 1.58, 10.354], [9.949, 4.504, 10.239], [0.106, 11.662, 2.669], [2.841, 5.824, 11.051], [4.311, 11.567, 13.69], [7.784, 10.079, 7.118], [8.831, 2.376, 14.347], [11.096, 8.823, 2.874], [11.82, 8.074, 6.7], [12.711, 11.202, 13.716], [10.517, 13.705, 7.205], [0.462, 8.077, 6.723], [6.053, 7.766, 4.95], [12.632, 4.546, 0.455], [5.267, 5.33, 8.058], [12.642, 5.769, 10.1], [8.704, 6.123, 1.019], [7.188, 2.088, 12.012], [4.209, 2.091, 6.793], [13.9, 2.115, 10.262], [11.679, 3.02, 6.909], [2.167, 8.688, 1.325]], "Se": [[2.132, 0.415, 8.014], [8.496, 13.723, 10.444], [10.634, 1.41, 8.71], [10.591, 1.47, 12.618], [5.738, 2.684, 8.864], [5.768, 10.308, 5.495], [9.872, 1.092, 5.238], [6.165, 10.621, 9.07], [9.548, 4.688, 13.394], [7.393, 0.61, 2.382], [2.611, 11.165, 2.416], [5.936, 3.653, 1.397], [3.781, 7.314, 6.354], [13.003, 10.236, 9.128], [6.903, 7.402, 14.019], [5.85, 4.239, 5.712], [4.018, 6.942, 2.533], [13.949, 1.654, 4.12], [0.307, 4.962, 2.066], [0.535, 10.544, 12.429], [8.469, 6.653, 10.348], [13.147, 13.65, 7.001], [6.063, 0.36, 6.234], [7.675, 7.483, 6.999], [9.674, 10.119, 10.581], [11.208, 14.003, 1.958], [12.175, 13.03, 11.603], [1.315, 7.684, 10.049], [14.094, 4.284, 11.744], [3.665, 9.094, 13.596], [14.144, 13.03, 0.43], [6.825, 10.944, 12.8], [2.74, 4.693, 8.644], [8.348, 8.526, 3.176], [9.667, 11.232, 0.786], [2.573, 11.12, 9.507], [5.415, 0.569, 13.193], [14.015, 3.444, 8.034], [11.086, 3.669, 2.464], [13.585, 2.001, 0.328], [0.935, 6.806, 13.788], [3.762, 0.337, 2.216], [6.095, 11.503, 1.707], [0.989, 10.581, 6.182], [5.007, 13.838, 10.022], [0.59, 7.405, 4.241], [5.552, 4.218, 12.069], [10.165, 4.997, 7.643], [12.234, 7.76, 11.764], [13.637, 9.503, 1.457], [4.918, 7.502, 10.728], [2.261, 4.005, 4.663], [11.005, 7.336, 0.715], [1.712, 13.968, 11.948], [8.721, 12.113, 4.458], [11.503, 6.799, 4.437], [2.751, 3.118, 14.09], [11.543, 10.472, 5.692]]}}, "run_times": ["melt and quench on a learned NEP in LAMMPS, and an anneal on PET-MAD-S 1.6, 6 runs (100 atoms): 842 to 868 s each on 4 vCPUs (AMD EPYC).", "r²SCAN+rVV10 relaxation in VASP, 6 runs (100 atoms): 907 to 1,807 s each on 16 vCPUs (AMD EPYC, Intel Xeon).", "r²SCAN response to a field in VASP, 4 runs (100 atoms): 1,344 to 3,340 s each on 16 vCPUs (AMD EPYC, Intel Xeon).", "r²SCAN+rVV10 force constants in VASP, 3 runs (100 atoms): 449 to 836 s each on 16 vCPUs (AMD EPYC, Intel Xeon).", "r²SCAN+rVV10 elastic constants in VASP, 6 runs (100 atoms): 702 to 1,166 s each on 16 vCPUs (Intel Xeon).", "HSE06 levels in VASP, 4 runs (100 atoms): 146 to 180 s each on 16 vCPUs (Intel Xeon).", "r²SCAN optical spectrum in VASP, 4 runs (100 atoms): 351 to 635 s each on 16 vCPUs (AMD EPYC, Intel Xeon)."]}